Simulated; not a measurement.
{"formula": "BeSiP2", "space_group": "I-42d", "property": "Bader charges", "method": {"name": "r²SCAN, with Bader's analysis of the density", "program": "our DFT code", "known_error": "In our tests on over 100 crystals, our DFT code's and VASP's mean charges of an element differed by 0.01 e in the median, and by about 0.3 e at most, in perchlorates, where our DFT code's match a calculation with all the electrons."}, "notes": ["A Bader charge is not an oxidation state: in a salt it's usually smaller, and in an alloy it also counts how the atoms share the space.", "Our own script averages the atoms' charges, and gives any maximum of the density on a bond between two like atoms of a non-metal or metalloid to those atoms.", "The remaining notes are on the crystal's structure and ground state.", "The gap in r²SCAN is typically 20 to 30% too narrow, by our tests."], "values": {"mean_charges_e": {"Be": 1.6, "Si": 2.14, "P": -1.87}, "mean_basin_volumes_Å3": {"Be": 2.3, "Si": 8.5, "P": 28.0}}, "structure": {"cell": {"a": 5.116, "c": 10.201}, "sites": [["Be", "4a", 0, 0, 0], ["Si", "4b", 0, 0, 0.5], ["P", "8d", 0.2366, 0.25, 0.125]], "relaxed_in": "r²SCAN", "starting_structure": "a calculated one from the Alexandria database"}, "ground_state": {"method": "r²SCAN", "program": "our DFT code", "energy_above_hull_meV_per_atom": 0, "magnetic_order": "none"}, "run_times": {"this_property": ["Our DFT code, r²SCAN single point with Bader charges (8 atoms, 288 k-points): 14 s on 4 vCPUs (Intel Xeon)."]}}